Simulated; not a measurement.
{"step": "CH3* → CH2* + H*", "covered_by": "CH3*, 8 in the cell, or 7.8 a nm²", "face": "Ir(111)", "about": "Part of a network of reactions for the thermal atomic layer deposition of Ir on itself. The slab was cut from the crystal at rev-vdW-DF2's lattice (a = 3.859 Å), and is 11.1 Å thick, with its lowest 67% of atoms held. In rev-vdW-DF2's tests of this slab with Cl, CO and an adatom, a finer k-mesh than the energies' moved an energy of adsorption by up to 0.02 eV (1.0%), a wider cell (where the site was the same) by 0.05 eV (2.3%), and more held layers by 0.06 eV (2.9%), where the percentages are of those energies' mean size.", "method": "Plane-wave PAW DFT in our DFT code. rev-vdW-DF2 made the structures and vibrations, from starts that learned potentials proposed, and r²SCAN+rVV10, optB88-vdW and RPBE are single points on those structures. optB88-vdW is close kin to rev-vdW-DF2, so their agreement shows little. RPBE has no dispersion, so it binds large fragments too weakly, to the slab and to each other. A star marks what is adsorbed. Energies are electronic, with no zero-point energy unless they say so. PET-MAD ran with D3 dispersion. The slab is Ir96, with its lowest 64 atoms held, in a cell of 1.03 nm² by 27.5 Å, with a dipole correction. Its k-mesh is 2×2 shifted for structures and 3×3 shifted for energies, which are extrapolated from a Gaussian smearing of 0.2 eV. Each energy had a search for lower electronic states. rev-vdW-DF2's also tested for a magnet, and the other methods have spin only where it found one. In a bond or a structure the slab's atoms are marked (s) and the layer's (l), and z is from the slab's highest atom under the layer alone. Atoms count as bonded within 1.22 times the sum of their covalent radii plus 0.1 Å, and hollows of different stacking aren't told apart. Wavenumbers are with the slab held still, so by the reduced mass the stretch of a bond to one of its atoms is too low, by up to about half where that atom is much the lighter. The layer is held still too, so the stretch of a heavy atom's bond to one of its light atoms can be several times too low. The layer's copies are spectators, and whatever the equation names is added to them. Every structure has that same count, which stay whole on the slab but are arranged anew, and its energy is taken against the layer alone, as its own search arranged it, which needn't be the lowest way. What is added can squeeze the spectators into the rest of a small cell, which can cost more than on a wide face at this coverage. Only a metal atom that is added, bare or in a complex, may bond to spectators, and not if one of its ligands is their like. Any other bond to one counts as another species, and so as another step. Whether such a layer would form, or last at a process's temperature, isn't tested here. Each reactant and product is at its lowest found, in a cell of its own with the whole layer.", "the_layer_alone_in_rev-vdW-DF2": {"copies_by_their_bonds": {"C to 1 Ir": 8}}, "search": "The learned potential PET-MAD began 18 scans and 40 guesses with the bonds half made, tried tops in 64 further arrangements of the spectators, and refined the lowest. DFT tried 3 of its lowest paths, and a lower one may exist. Moves between sites, of the spectators too, are taken to be faster than the step.", "known_errors": ["Against 15 barriers of small molecules on Ru, Rh, Ir and NiAl, derived from measurements (three are those of functionals that match molecular beams, one of them RPBE), the mean absolute error was 0.41 eV (46% of the mean size) in rev-vdW-DF2, 0.50 (55%) in r²SCAN+rVV10, 0.35 (39%) in optB88-vdW and 0.16 (18%) in RPBE. On average rev-vdW-DF2 put the 7 from the gas 0.56 eV (77%) too low, the 5 splittings on the surface 0.29 eV (31%) too low and the 3 recombinations 0.28 eV (22%) too high. In rev-vdW-DF2, 29 differences between them of over 0.2 eV (0.87 on average) were 58% off, and 86% had the right sign. So rev-vdW-DF2 missed our pass mark (0.2 eV and 25%, with differences under 50% off and 85% right in sign). RPBE met it. Trends between faces are barely tested. No measured case had a halogen, a precursor or a large ligand, or was on Mo or a silicide.", "That check is of clean faces. Among spectators only two values were checked, water's binding among O on Ru and CO's barrier to burning among O on Rh (with 0.44 of a layer, against the measured 0.5), and the mean absolute error was 0.18 eV (20% of the mean size) in rev-vdW-DF2, 0.33 (37%) in r²SCAN+rVV10, 0.18 (21%) in optB88-vdW and 0.27 (30%) in RPBE. These are too few for a pass.", "A lower arrangement may exist. A fragment that is no step's reactant has seldom had such a start.", "Of 161 random states and tops on covered faces, a search twice as long from another seed found one lower by over 0.1 eV for 29 (18%), by 1.12 eV at most, and only a higher one for 25. It found one for 1 of the 2 that had none.", "In 14 random cases with no spin in the narrower cells, VASP's r²SCAN+rVV10 gave the saddles' heights over their two ends within 0.008 eV of this program's on average (1.0% of their mean size), and 0.04 eV at worst."], "outcome": "The top is a saddle that was converged on DFT's forces, with a negative curvature along its mode. DFT relaxations from its two sides gave the structures before and after it. Those could stop at 0.05 eV/Å, so either may be a shelf and no true minimum.", "top_above_the_reactants_eV": {"covered": {"rev-vdW-DF2": 0.3, "r²SCAN+rVV10": 0.27, "optB88-vdW": 0.4, "RPBE": 0.38, "range": "0.13 eV, 39% of their mean size (0.13 eV without RPBE)"}, "clean": {"rev-vdW-DF2": 0.31, "r²SCAN+rVV10": 0.24, "optB88-vdW": 0.43, "RPBE": 0.45}}, "top_above_the_products_eV": {"covered": {"rev-vdW-DF2": 0.3, "r²SCAN+rVV10": 0.34, "optB88-vdW": 0.28, "RPBE": 0.22, "range": "0.12 eV, 42% of their mean size (0.06 eV without RPBE)"}, "clean": {"rev-vdW-DF2": 0.4, "r²SCAN+rVV10": 0.41, "optB88-vdW": 0.43, "RPBE": 0.39}}, "reaction_energy_eV": {"covered": {"rev-vdW-DF2": 0.0, "r²SCAN+rVV10": -0.07, "optB88-vdW": 0.12, "RPBE": 0.15, "range": "0.22 eV, of values near zero (0.19 eV without RPBE)", "signs": "differ"}, "clean": {"rev-vdW-DF2": -0.09, "r²SCAN+rVV10": -0.17, "optB88-vdW": 0.0, "RPBE": 0.06}}, "rise_of_the_top_from_the_clean_face_eV": {"rev-vdW-DF2": 1.03, "r²SCAN+rVV10": 0.99, "optB88-vdW": 1.1, "RPBE": 1.46, "range": "0.47 eV, 41% of their mean size (0.11 eV without RPBE)", "signs": "agree"}, "rates": {"about": "By transition-state theory, at kT/h over the highest in free energy of the top and the two sides, with no tunnelling, diffusion or count of equivalent paths. Where two fragments meet, a constant is per site, and is to be multiplied by both coverages. The adsorbate's atoms vibrate harmonically on a rigid slab, with imaginary modes and those under 50 cm⁻¹ raised to that, which understates the entropy of what is loosely bound. They leave out the layer's own vibrations and the entropy of its arrangements.", "°C": [200, 300, 400], "forward": {"rev-vdW-DF2_zero_point_change_to_the_top_eV": -0.16, "rev-vdW-DF2_prefactor_over_the_top_at_300_°C_per_s": "1.1e+13", "log10_rate_constant_per_s": {"rev-vdW-DF2": [11.4, 11.7, 12.0], "r²SCAN+rVV10": [11.8, 12.1, 12.3], "optB88-vdW": [10.4, 10.9, 11.3], "RPBE": [10.6, 11.1, 11.5], "range": [1.4, 1.2, 1.0], "range_without_RPBE": [1.4, 1.2, 1.0]}}, "backward": {"rev-vdW-DF2_zero_point_change_to_the_top_eV": -0.02, "rev-vdW-DF2_prefactor_over_the_top_at_300_°C_per_s": "8.3e+12", "log10_rate_constant_per_s": {"rev-vdW-DF2": [9.9, 10.4, 10.8], "r²SCAN+rVV10": [9.5, 10.1, 10.6], "optB88-vdW": [10.1, 10.6, 11.0], "RPBE": [10.7, 11.1, 11.4], "range": [1.2, 1.0, 0.8], "range_without_RPBE": [0.6, 0.5, 0.4]}}}, "in_rev-vdW-DF2": {"apart": {"CH3*": "C to 1 Ir", "CH2*": "C to 2 Ir", "H*": "H to 1 Ir"}, "along_the_path": {"before": {"eV_against_the_top_on_the_structures_mesh": -0.31, "parting_C1–H2_Å": 1.11, "bonded": "C to 1 Ir"}, "top": {"eV_against_the_top_on_the_structures_mesh": 0.0, "parting_C1–H2_Å": 1.59, "bonded": "C to 2 Ir; H to 1 Ir"}, "after": {"eV_against_the_top_on_the_structures_mesh": -0.1, "parting_C1–H2_Å": 2.13, "bonded": "C to 2 Ir; H to 1 Ir"}}, "at_the_top": {"bonds_to_the_slab_Å": {"C1–Ir(s)": [2.07, 2.16], "H2–Ir(s)": [1.62]}, "own_bonds_Å": {"C1–H3": 1.1, "C1–H4": 1.1}, "bader_charge_e": -0.16, "bader_charges_e": {"C1": -0.25, "H2": 0.02, "H3": 0.04, "H4": 0.03}, "work_function_eV": {"the_layer_alone": 4.86, "with_it": 4.7}, "wavenumbers_cm-1": "656i 208 364 460 579 717 894 1012 1366 2074 2917 2990", "to_the_nearest_spectators_Å": ["H2–H(l) 1.95", "H3–H(l) 2.13", "H3–H(l) 2.18"], "structure_Å": "C1 0.00 0.00 1.60; H2 0.71 1.42 1.64; H3 -0.79 0.34 2.29; H4 0.80 -0.51 2.16; Ir(s) -0.71 -0.98 -0.09; Ir(s) 0.63 1.34 0.02; H(l) 1.90 2.68 2.52; H(l) -2.91 0.52 2.24; H(l) -1.47 2.41 2.32"}}, "doubts": ["Some of these results are doubtful; see the notes after them."], "notes_on_the_results": {"doubts": ["In rev-vdW-DF2 2 of 5 starts of CH2* didn't stay as they were. The lowest of those became CH* + H*, 0.53 eV below the given state, which may be short-lived.", "In rev-vdW-DF2 1 of 2 starts of CH2* on the clean face didn't stay as they were. The lowest of those became CH* + H*, 0.62 eV below the given state, which may be short-lived."]}, "run_times": ["a search for a fragment's layers with the learned potential PET-MAD (152 atoms): 4,405 s on 16 vCPUs (AMD EPYC).", "anneals by molecular dynamics, and relaxations with a learned potential, and not DFT (128 atoms): 128 s on one shared H100.", "relaxations with a learned potential, and not DFT (128 atoms): 1 s on one shared H100.", "rev-vdW-DF2 relaxation of a slab in our DFT code, 4 runs (128 atoms): 72 to 165 s each on 16 vCPUs (AMD EPYC).", "rev-vdW-DF2 single point on a slab in our DFT code, with a search for lower electronic states, 3 runs (128 to 132 atoms): 56 to 782 s each on 16 vCPUs (AMD EPYC, Intel Xeon).", "a search for a fragment's poses with the learned potential PET-MAD (100 atoms): 99 s on 16 vCPUs (AMD EPYC).", "a search for a step's saddles with the learned potential PET-MAD, 2 runs (100 to 132 atoms): 728 to 1,487 s each on 16 vCPUs (AMD EPYC).", "a search for a fragment's poses among spectators with the learned potential PET-MAD (132 atoms): 856 s on 16 vCPUs (AMD EPYC).", "rev-vdW-DF2 search for a saddle and its ends in our DFT code, with the learned potential PET-MAD choosing the steps (132 atoms): 1,206 s on 16 vCPUs (AMD EPYC).", "r²SCAN+rVV10 single point on a slab in our DFT code, with a search for lower electronic states, 2 runs (128 to 132 atoms): 213 to 301 s each on 16 vCPUs (AMD EPYC).", "optB88-vdW single point on a slab in our DFT code, with a search for lower electronic states, 2 runs (128 to 132 atoms): 77 to 164 s each on 16 vCPUs (AMD EPYC, Intel Xeon).", "RPBE single point on a slab in our DFT code, with a search for lower electronic states, 2 runs (128 to 132 atoms): 59 to 98 s each on 16 vCPUs (AMD EPYC, Intel Xeon).", "rev-vdW-DF2 force constants of an adsorbate by finite differences in our DFT code (132 atoms): 698 s on 16 vCPUs (AMD EPYC)."]}